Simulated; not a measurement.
{"formula": "KNiCl3", "space_group": "P6_3cm", "property": "electric field gradients and quadrupole couplings", "method": {"name": "r²SCAN+U (U = 2.4 eV on Ni)", "program": "our DFT code", "known_error": "In our tests on 74 crystals, none a known magnet or with a U, 83 quadrupole couplings lay typically 10% from the measured ones, but small ones can be far off, and in four salts with nearly degenerate d orbitals Fe's Mössbauer splittings were mostly 1.6 to 3 times too large."}, "notes": ["The gradients are for atoms at rest. Vzz is the tensor's principal value of largest size. A coupling is the size of eQVzz/h, for the isotope's tabulated quadrupole moment Q (Stone, IAEA, INDC(NDS)-0833, 2021). A site's number counts its element's sites in the structure's order.", "The gradients are those of the magnetic state, whose order, uneven filling of the orbitals or slight distortion can give a site a gradient or an asymmetry that the structure's symmetry forbids. Where it makes a site's atoms differ, the largest is given. An NQR line leaves out the hyperfine field of that order, which would split it.", "The remaining notes are on the crystal's structure and ground state.", "In our tests on five chlorides and bromides, the gap in r²SCAN with a U was up to 1.5 eV too narrow.", "r²SCAN+U can choose the wrong magnetic order, or give one to a crystal that really has none."], "caution": "Some of these results are doubtful; see the notes after them.", "structure": {"cell": {"a": 11.813, "c": 5.988}, "sites": [["K", "6c", 0.3355, 0, 0], ["Ni", "2a", 0, 0, 0.1587], ["Ni", "4b", "1/3", "2/3", 0.3157], ["Cl", "6c", 0.1604, 0, 0.4058], ["Cl", "12d", 0.1737, 0.5056, 0.5677]], "relaxed_in": "r²SCAN+U (U = 2.4 eV on Ni)", "starting_structure": "a measured one from the Crystallography Open Database"}, "values": {"sites": {"K": {"Vzz_1e21_V_per_m2": 0.8, "asymmetry": 0.41, "isotope": "39K", "quadrupole_coupling_size_MHz": 1.16, "highest_NQR_line_MHz": 0.596}, "Ni1": {"Vzz_1e21_V_per_m2": 0.26, "asymmetry": 0.0, "isotope": "61Ni", "quadrupole_coupling_size_MHz": 1.01, "highest_NQR_line_MHz": 0.503}, "Ni2": {"Vzz_1e21_V_per_m2": 0.28, "asymmetry": 0.0, "isotope": "61Ni", "quadrupole_coupling_size_MHz": 1.1, "highest_NQR_line_MHz": 0.55}, "Cl1": {"Vzz_1e21_V_per_m2": -7.88, "asymmetry": 0.34, "Vzz_axis": "at right angles to c", "isotope": "35Cl", "quadrupole_coupling_size_MHz": 15.6, "highest_NQR_line_MHz": 7.93}, "Cl2": {"Vzz_1e21_V_per_m2": -7.88, "asymmetry": 0.28, "Vzz_axis": "at right angles to c", "isotope": "35Cl", "quadrupole_coupling_size_MHz": 15.6, "highest_NQR_line_MHz": 7.88}}}, "ground_state": {"method": "r²SCAN+U", "program": "our DFT code", "energy_above_hull_meV_per_atom": 0, "magnetic_order": "antiferromagnetic"}, "notes_on_the_results": {"notes": ["By Löwdin's projections, Cl1's p orbital along the axis of Vzz holds 1.96 electrons, and the two across it 1.84 each on average; Cl2's p orbital along the axis of Vzz holds 1.96 electrons, and the two across it 1.84 each on average. These counts move charge from anions to cations, so they compare only between sites with like neighbours, and to about 0.03 electron. In our tests an imbalance of under 0.2 electron followed the gradient poorly.", "The gradient at Ni1 and Ni2 is less sure than the known error says. In our repeats of gradients over 0.3 × 10²¹ V/m² that passed our other checks, our DFT code's and VASP's sizes differed by over a quarter at 17 of 48 sites of Ni and 12 of 44 of Ir, against 4% of all others.", "The remaining notes are on the crystal's structure and ground state.", "In rougher runs, whose k-points may differ, another magnetic order has nearly the lowest one's energy, and a gap in r²SCAN+U that is about 0.3 eV narrower."]}, "run_times": {"this_property": ["Our DFT code, r²SCAN+U single point with electric field gradients (30 atoms, 112 k-points, spin-polarised): 1.8 min on 16 vCPUs (AMD EPYC).", "Our DFT code, r²SCAN+U single point (30 atoms, 112 k-points, spin-polarised): 2.0 min on 16 vCPUs (AMD EPYC).", "Together these used 60 vCPU-minutes."]}}